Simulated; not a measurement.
{"formula": "La2SiO5", "space_group": "C2/c", "property": "point defect", "of": {"defect": "O vacancy", "site": ["O", "8f", 0.0167, 0.0891, 0.8947]}, "method": {"name": "DD-RSH-CAM supercell at one k-point, with the atoms held where r²SCAN left them after a search in PBEsol, and corrected for its size", "program": "VASP 6.6.1, with our DFT code for the band gap and the permittivities, and pydefect 0.10.1 for the correction", "known_error": "Seven anion vacancies' levels were 0.2 eV from measured ones on average."}, "notes": ["In our tests on nine oxides of Zn, Cd or main-group metals, DD-RSH-CAM's gap was always wider than the measured one, by 0.7 eV on average. So this gap may be too wide, and levels may lie nearer one edge or both than is given.", "The remaining notes are on the crystal's structure and ground state.", "The gap in r²SCAN is typically 20 to 30% too narrow, by our tests."], "caution": "Some of these results are doubtful; see the notes after them.", "structure": {"cell": {"a": 14.846, "b": 7.052, "c": 11.072, "beta": 121.6}, "sites": [["La", "8f", 0.0369, 0.2495, 0.4628], ["La", "8f", 0.1461, 0.1235, 0.8313], ["Si", "8f", 0.1787, 0.4153, 0.3126], ["O", "8f", 0.0167, 0.0891, 0.8947], ["O", "8f", 0.0964, 0.5143, 0.1589], ["O", "8f", 0.118, 0.2203, 0.3124], ["O", "8f", 0.1913, 0.4448, 0.9386], ["O", "8f", 0.2067, 0.13, 0.6649]], "relaxed_in": "r²SCAN", "starting_structure": "a calculated one from the Alexandria database"}, "values": {"host_band_gap_eV": 7.9, "stable_charges": [2, 1, 0, -1, -2], "further_charges_may_be_stable": true, "transition_levels": [{"charges": "+2/+1", "above_valence_band_eV": 4.98, "below_conduction_band_eV": 2.92}, {"charges": "+1/0", "above_valence_band_eV": 5.96, "below_conduction_band_eV": 1.94}, {"charges": "0/-1", "above_valence_band_eV": 7.04, "below_conduction_band_eV": 0.86}, {"charges": "-1/-2", "above_valence_band_eV": 7.34, "below_conduction_band_eV": 0.57}]}, "ground_state": {"method": "r²SCAN", "program": "our DFT code", "energy_above_hull_meV_per_atom": 23, "magnetic_order": "none"}, "notes_on_the_results": {"notes": ["Charges from +2 to −2 were calculated, in a supercell of 96 atoms whose images lie 11.1 Å apart. There, at one mean-value k-point, away from Γ, VASP relaxed 13 defect structures with PBEsol, and then, with r²SCAN, the best at each charge that the defect held. A relaxation stops, often at its first step in the second functional, once it is predicted to gain under 4 meV more in the first or 8 meV in the second, and that gain is counted. One that runs out of steps may have up to 50 meV left. The size correction (after Kumagai and Oba) uses a static permittivity of 13 to 22 by axis. Of three sites it is on the one that is lowest at a charge of +2, by 0.34 and 0.62 eV in PBEsol. Its other charges were started only there, and on another site its levels may differ. Of the five sites that O has, only three were calculated.", "VASP then ran DD-RSH-CAM on five of the defect's structures and on the perfect cell, with the atoms held. Those are the states that were stable in r²SCAN or might become so, and the hybrid hasn't tested any other charge. The valence-band top is the perfect cell's highest level, moved by r²SCAN's step from its k-point to the true top, and the gap of 7.9 eV is DD-RSH-CAM's by our DFT code. DD-RSH-CAM's share of exact exchange falls from 100% at short range to 29% at long range, which is the inverse of the crystal's electronic permittivity, and is half way between at 0.3 Å.", "As the Fermi level rises through the gap, the defect's charge seems to go from +2 to +1, then 0, then −1, then −2. (+2/+1) lies 4.98 eV above the valence-band top and 2.92 eV below the conduction-band bottom. (+1/0) lies 5.96 eV above the valence-band top and 1.94 eV below the conduction-band bottom. (0/−1) lies 7.04 eV above the valence-band top and 0.86 eV below the conduction-band bottom. (−1/−2) lies 7.34 eV above the valence-band top and 0.57 eV below the conduction-band bottom.", "Counting from the valence-band top, the study from r²SCAN's energies, in HSE06's gap of 6.3 eV, has (+2/+1) at 3.84 eV; (+1/0) at 4.88 eV; (0/−1) at 5.83 eV; (−1/−2) at 6.08 eV. That puts (+2/+1) 2.45 eV, (+1/0) 1.40 eV, (0/−1) 0.45 eV and (−1/−2) 0.20 eV below HSE06's conduction-band bottom.", "At a charge of +2, its 4 nearest La (at first 2.38 to 2.47 Å away) move by 0.1 to 0.7 Å outwards. At a charge of +1, with one unpaired electron and 83% of the atoms' spin on four La, its 4 nearest La (at first 2.38 to 2.47 Å away) move by up to 0.3 Å outwards. At a charge of 0, its 4 nearest La (at first 2.38 to 2.47 Å away) move about 0.05 Å outwards. At a charge of −1, with one unpaired electron and 53% of the atoms' spin on two La, its 4 nearest La (at first 2.38 to 2.47 Å away) move by under 0.05 Å on average. At a charge of −2, its 4 nearest La (at first 2.38 to 2.47 Å away) move by under 0.05 Å on average.", "Much of the conduction-band bottom lies on La, whose 4f levels r²SCAN misplaces, so the defect's levels are less sure than usual.", "The study in r²SCAN has these doubts, which the hybrid hasn't tested. A separate search, for the crystal's neutral vacancies, which our DFT code relaxed from a learned potential's guesses, found this defect lower, with a formation energy at the valence-band top of 1.11 eV at a charge of 0, though perhaps on another site. So a stable charge or a level may be missing or wrong here.", "The remaining notes are on the crystal's structure and ground state.", "The crystal lies 23 meV per atom above another structure of this formula, one from the Materials Project in space group P2_1/c."]}, "run_times": {"this_property": ["Our DFT code, r²SCAN DFPT permittivity and Born charges with their ground state (32 atoms, 24 k-points, further k-points of its own for the field's response): 19 s on 16 vCPUs (AMD EPYC).", "Our DFT code, RPA@r²SCAN dielectric matrix at one q-point with its ground state (32 atoms, 3 k-points, 2,059 empty bands, 150 eV screening cutoff): 2.0 min on 16 vCPUs (AMD EPYC).", "Our DFT code, DD-RSH-CAM single point (32 atoms, 12 k-points): 1.8 min on 16 vCPUs (AMD EPYC).", "Our DFT code, DD-RSH-CAM's screened stand-in single point with band energies (32 atoms, 12 k-points, bands at 1 k-point): 4.1 min on 16 vCPUs (AMD EPYC).", "Our DFT code, r²SCAN single point (32 atoms, 24 k-points): 18 s on 4 vCPUs (AMD EPYC).", "Our DFT code, HSE06 single point with band energies (32 atoms, 12 k-points, bands at 1 k-point): 3.1 min on 16 vCPUs (AMD EPYC).", "Our DFT code, r²SCAN single point with band energies (32 atoms, 45 k-points, bands at 4 k-points): 12 s on 16 vCPUs (AMD EPYC).", "Our DFT code, r²SCAN DFPT Γ-point phonons, permittivity and Born charges with their ground state (32 atoms, 24 k-points, further k-points of its own for the field's response): 1.7 min on 16 vCPUs (AMD EPYC).", "pydefect, finite-size charge corrections, 19 runs: 2 to 4 s each on 4 vCPUs (AMD EPYC), summing to 60 s.", "Its runs, timed or not, include those on the perfect crystal, and the semilocal search for the defect's structures."]}}